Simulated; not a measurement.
{"material": "amorphous Al₀.₅Ho₀.₅O₀.₉₁N₀.₃₉ on GaN", "family": "amorphous insulators on GaN and silicon carbide", "design": {"channel": "GaN", "host": "Al", "guest": "Ho", "share": 0.5, "nitrogen": 0.3}, "what": "band alignment of amorphous Al₀.₅Ho₀.₅O₀.₉₁N₀.₃₉ on GaN(0001)", "method": "The line-up is the mean of 10 stacks in r²SCAN, and the insulator's edges are the median of 6 vibrating cells in dielectric-dependent PBE0. All were quenched with the learned potential PET-MAD. The channel's edges are HSE06's, with spin–orbit coupling. The code is our DFT code, but for the channel's lattice and spin–orbit shift and the permittivity, which are VASP's. The interfaces are abrupt, with no interlayer. A stack has a gap if r²SCAN gives it over 0.3 eV at its one k-point. The others are averaged in, and the barriers are unsound if they are the majority. The optical permittivity is from r²SCAN in VASP.", "check_against_measurements": {"summary": "Barriers for holes were compared with 18 photoemission values from three groups, mostly of simple oxides on GaN. A change of insulator within one group's values was 0.63 eV off, against 1.03 eV for predicting no change, but among the metal oxides alone it was hardly better than predicting no change. Barriers for electrons failed the same check (1.6 eV off, no better than no change), and oxynitrides, the interface's own dipole and the other properties are unchecked.", "properties": {"barrier for holes": {"bar": "missed, with an error in a change of 0.63 eV, where 0.5 was allowed and predicting no change gives 1.03", "least_change_taken_as_resolved": "0.65 eV"}}, "failed": {"barrier for electrons": "an error in a change of 1.63 eV, against a bar of 0.50 and 1.60 for predicting no change"}}, "known_limit": "Against 12 measured cases on GaN and SiC, ten of this method's conduction edges were within about 0.8 eV, as often high as low. MgO's was about 3 eV too low, and that of an oxide of Al and Ti 1.5 eV too high. So a change in the barrier for electrons between insulators was no better than predicting none. Where our DFT code holds a lanthanide's 4f shell in the core, it uses pslibrary's PAW files with an added f projector. That projector was set by agreement with VASP, so a repeat in VASP isn't wholly independent.", "caveats": ["The learned potential treated Ho as Y. DFT has Ho with its 4f shell in the core, so the edges leave out any 4f levels.", "By our own rule, a cell is partly crystallised if its cations' strongest Bragg peak is over half a perfect crystal's. Glassy ones have 0.15 to 0.4 of it, and some lie between.", "The hybrid's gaps of these glasses can miss those of real films by about 2 eV either way. Silica's is 9.9 eV against a measured 8.9 (Afanas'ev and Stesmans, 2000), and MgO's barriers on GaN are 2.3 eV for holes and 0.1 for electrons, against a measured 1.2 and 2.8 (Supardan and colleagues, 2019)."], "against_photoemission": "This very pair wasn't compared. In the check's Al₂O₃ on GaN, the insulator's conduction edge over the channel's valence edge is 0.13 eV above the median of 3 series of measurements (whose values span 0.8 eV), and the barrier for holes is within 0.1 eV of the median of 2 series of measurements (whose values span 0.8 eV). In the check's Al₀.₆₄Ti₀.₃₆O₁.₆₈ on GaN, the insulator's conduction edge over the channel's valence edge is 1.55 eV above one group's measured value, and the barrier for holes is 0.66 eV above one group's measured value. Nitrogen moves the valence edge, and this design may miss by another amount.", "percent_of_stacks_with_a_gap": 100.0, "channel_gap_ev": 3.154, "values": {"electron_barrier_ev": 1.227, "hole_barrier_ev": 0.067, "insulator_gap_ev": 4.447, "density_g_cm3": 6.272, "optical_permittivity": 3.946}, "standard_errors_of_sampling": {"electron_barrier_ev": 0.122, "hole_barrier_ev": 0.134, "insulator_gap_ev": 0.082, "density_g_cm3": 0.06, "optical_permittivity": 0.035}, "partly_crystallised_but_counted_with_the_rest": {"stacks": "0 of 10", "cells_of_the_glass": "0 of 6"}, "definitions": "The barrier for holes is the channel's valence edge less the insulator's, and that for electrons is the insulator's conduction edge less the channel's. By our own rule, the glass's valence edge passes over one filled level for every 20 anions, which in oxides usually puts it 0.2 to 0.7 eV under the highest, and with nitrogen can put it further. Its conduction edge passes over up to as many empty levels that are spread over fewer than ten atoms.", "run_times": ["r²SCAN and HSE06 on the channel's crystal in our DFT code (4 atoms): 11 s on 16 vCPUs (Intel Xeon).", "melt, quench and vibrations of the glass with PET-MAD, 6 runs (115 atoms): 997 to 1,130 s each on 4 vCPUs (Intel Xeon).", "r²SCAN relaxation of the glass in our DFT code, 6 runs (115 atoms): 181 to 377 s each on 16 vCPUs (AMD EPYC).", "levels of the glass in our DFT code, once with HSE06 and twice with dielectric-dependent PBE0, 6 runs (115 atoms): 211 to 402 s each on 16 vCPUs (AMD EPYC).", "melt and quench of the insulator on the channel with PET-MAD, 10 runs (291 atoms): 711 to 1,648 s each on 16 vCPUs (AMD EPYC, Intel Xeon).", "r²SCAN relaxation of the stack in our DFT code, 10 runs (381 atoms): 417 to 1,278 s each on 16 vCPUs (AMD EPYC, Intel Xeon)."]}